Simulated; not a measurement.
{"formula": "Ni6Rh5Pt", "space_group": "Immm", "property": "relaxed structure and formation energy", "method": {"name": "r²SCAN", "program": "dft", "known_error": "On magnetic metals in our tests, it missed measured formation enthalpies by 0.08 eV per atom and volumes by 2% on average. Its competing phases and elements may have used any of our builds. Put on one zero, their energies agreed within 0.13 meV per atom in nine of ten, but about one magnetic run in fifty ended in another state."}, "notes": ["A learned potential took the relaxation's first steps, and DFT finished it. No distortion of lower symmetry was looked for, except any that an order of spins or orbitals brings, so the crystal may be unstable against one.", "The values with spin–orbit coupling rest on a further run, with no atom moved and the spins started along c. All the others leave it out.", "The hull is built from a list of measured and predicted phases of these elements, in the same method. Most of those were relaxed by a learned potential and then loosely by DFT, which in a few left the potential's cell as it was.", "In our tests the cohesive energies of 22 transition metals missed by 0.4 eV per atom on average, and a compound carries its elements' errors in proportion.", "The states at the Fermi level are averaged over about 0.1 eV.", "A label such as Ni1 counts that element's sites, in the structure's order.", "The formation energy is relative to ferromagnetic fcc Ni, fcc Rh and fcc Pt.", "Our list of phases has no other structure of this formula, so none was compared.", "The magnetic orders were compared without spin–orbit coupling, which is strong on Rh, and can change which is lowest.", "r²SCAN can give a metal moments that are too large, or that the real one lacks, and can choose the wrong order."], "structure": {"cell": {"a": 3.723, "b": 7.249, "c": 11.176}, "sites": [["Ni", "4g", 0, 0.2488, 0], ["Ni", "8l", 0, 0.2506, 0.3328], ["Rh", "2b", 0, 0.5, 0.5], ["Rh", "4i", 0, 0, 0.1662], ["Rh", "4j", 0.5, 0, 0.33], ["Pt", "2c", 0.5, 0.5, 0]], "relaxed_in": "r²SCAN", "before_relaxation": {"source": "a calculated one from the Alexandria database", "space_group": "Immm", "cell": {"a": 3.784, "b": 7.125, "c": 11.354}, "sites": [["Ni", "4g", 0, 0.2482, 0], ["Ni", "8l", 0, 0.2508, 0.3327], ["Rh", "2b", 0, 0.5, 0.5], ["Rh", "4i", 0, 0, 0.1667], ["Rh", "4j", 0.5, 0, 0.3308], ["Pt", "2c", 0.5, 0.5, 0]]}}, "values": {"formation_energy_eV_per_atom": 0.007, "energy_above_hull_meV_per_atom": 38, "cohesive_energy_eV_per_atom": 5.06, "band_gap_eV": 0.0, "states_at_fermi_level_per_eV_per_atom": 1.04, "unenhanced_sommerfeld_coefficient_mJ_per_K2_per_mol_of_atoms": 2.44, "density_g_per_cm3": 11.69, "volume_Å3_per_atom": 12.57, "magnetic_order": "ferromagnetic", "kind_of_order_is_decided_in_this_method": true, "net_moment_μB_per_formula_unit": 10.54, "formation_energy_with_spin_orbit_eV_per_atom": 0.008, "band_gap_with_spin_orbit_eV": 0.0, "states_at_fermi_level_with_spin_orbit_per_eV_per_atom": 1.07, "dimensions_of_bonding": 3, "is_polar": false, "nearest_neighbours_Å": {"Ni–Rh": 2.57, "Ni–Pt": 2.6}, "neighbours": {"Ni1": "6 Rh (4 at 2.59 and 2 at 2.63 Å), 2 Pt at 2.60 Å and 4 Ni at 2.64 Å [cuboctahedron]", "Ni2": "7 Rh (1 at 2.57 and 6 at 2.60 Å), 1 Pt at 2.61 Å and 4 Ni (2 at 2.63 and 2 at 2.64 Å) [cuboctahedron]", "Rh1": "8 Ni (4 at 2.59 and 4 at 2.60 Å) and 4 Rh at 2.63 Å [cuboctahedron]", "Rh2": "8 Ni (2 at 2.59 and 6 at 2.60 Å) and 4 Rh (2 at 2.61 and 2 at 2.63 Å) [cuboctahedron]", "Rh3": "8 Ni (2 at 2.57, 4 at 2.60 and 2 at 2.63 Å), 2 Rh at 2.61 Å and 2 Pt at 2.66 Å [cuboctahedron]", "Pt": "8 Ni (4 at 2.60 and 4 at 2.61 Å) and 4 Rh at 2.66 Å [cuboctahedron]"}, "shortest_distances_of_other_pairs_Å": {"Pt–Pt": 3.72}, "lowest_mixture_of_other_formulas": [{"formula": "Rh", "share_of_atoms": 0.354}, {"formula": "Ni3Pt", "space_group": "Pm-3m", "share_of_atoms": 0.333, "formation_energy_eV_per_atom": -0.09, "structure_is_from": "the Materials Project"}, {"formula": "Ni4Rh", "space_group": "I4/m", "share_of_atoms": 0.312, "formation_energy_eV_per_atom": -0.002, "structure_is_from": "Alexandria"}], "energy_above_that_mixture_meV_per_atom": 38}, "run_times": {"relaxation_and_ground_state": ["The learned potential PET-OMat, first guess at the structure, which DFT may not use (12 atoms): 7 s on 4 vCPUs (AMD EPYC).", "r²SCAN single point, 2 runs (12 atoms): 20 s (72 k-points, spin-polarised) and 21 s (288 k-points, light settings) on 4 vCPUs (Intel Xeon).", "r²SCAN single point, 14 runs (12 atoms): from 6 s to 31 s (both of those: 288 k-points, spin-polarised, light settings) on 16 vCPUs, summing to 3.3 min.", "r²SCAN relaxation, 4 runs (12 atoms): from 14 s (288 k-points, 6 steps) to 73 s (675 k-points, spin-polarised, 4 steps) on 16 vCPUs (Intel Xeon), summing to 2.3 min.", "r²SCAN single point with band energies (12 atoms, 675 k-points, bands at 233 k-points, spin-polarised): 39 s on 16 vCPUs (Intel Xeon).", "r²SCAN single point with density of states (12 atoms, 135 k-points, 1,080-point k-mesh for the density of states, spin-polarised): 32 s on 16 vCPUs (Intel Xeon).", "r²SCAN+SOC single point with density of states (12 atoms, 135 k-points, 1,080-point k-mesh for the density of states): 42 s on 16 vCPUs (AMD EPYC).", "Together these used 2.1 vCPU-hours."]}}